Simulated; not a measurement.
{"material": "amorphous SiO₂/largely crystalline HfO₂ with an oxide layer of 75% V and 25% Sn", "family": "dipole layers between amorphous silica and largely crystalline hafnia", "design": {"dopant": "Sn", "codopant": "V", "share": 75}, "added_cations_1e14_per_cm2": {"Sn": 1.81, "V": 5.44}, "method": "Learned potentials made this structure. NEP89 quenched the two films, and PET-MAD relaxed them, and then, with every mass set to 25 u, melted the middle of the stack at 5000 K, held it at 3200 K for 4.5 ps, cooled it to 1400 K in 9 ps and then to 100 K, and relaxed it. r²SCAN at 500 eV (PAW, Γ point, dipole correction) then relaxed it for up to 12 steps, towards 0.12 eV/Å. Atoms tagged 0 stayed where the potentials put them, and those tagged 2 moved as one body. The undoped stacks' and crystalline oxides' values were calculated beforehand in the DFT code, with the same PAW files. A threshold shift is the vacuum step of a blank, which is the same stack with a layer of HfO₂, less this stack's.", "check_against_measurements": "This method missed its check: for six elements, differences between mean shifts were 0.32 V off, where 0.25 was allowed and predicting no change gives 0.44. That supports a large change's direction, and not its size. The other quantities are unchecked. No measured shift was compared for Sn. No measured shift was compared for V.", "limits": "There is no silicon channel, gate metal or fixed charge, and the layer was put at the interface by hand. The potentials have no explicit long-range electrostatics. PET-MAD's energies favour large dipoles more than r²SCAN's do, so it probably exaggerates differences between layers. The slab's free faces can set its gap. The melt's height is fixed by an assumed volume for each oxide, which the added thickness mostly repeats.", "note": "This is one small glass. Its step scatters from glass to glass by 0.6 to 1.2 V, depending on the layer, so only the mean of many is a prediction. A state's shares are as the DFT code divides it among the atoms, and another division would give other shares.", "zero_of_the_shifts": "The blank only adds HfO₂ to HfO₂, which should shift nothing, yet its vacuum step lies 0.26 ± 0.05 V from that of the stack with no layer, for an unknown cause. So the zero of these shifts is unsure by about that much, and those from the blank were mostly more negative than the measured ones. This layer's mean shift is negative from the blank and positive from the stack with no layer, so the calculation doesn't show which way it moves a threshold.", "threshold_shift_of_all_cells_V": {"mean": -0.144, "standard_error": 0.078, "cells": 119, "mean_from_the_stack_with_no_layer": 0.134}, "r2SCAN": {"vacuum_step_hafnia_less_silica_eV": -1.471, "slab_gap_eV": 1.863, "highest_filled_state_shares": {"O": 0.95, "Si": 0.0, "Hf": 0.04, "Sn": 0.01, "V": 0.0}, "lowest_empty_state_shares": {"O": 0.25, "Si": 0.0, "Hf": 0.02, "Sn": 0.02, "V": 0.71}, "threshold_shift_V": 0.054, "largest_force_left_eV_per_angstrom": 0.11, "dopants": {"Sn": {"effective_coordination_number": 5.49, "oxygen_bond_angstrom": 2.059, "share_of_its_oxygens_on_Si": 0.27, "share_of_its_oxygens_on_Hf": 0.64}, "V": {"effective_coordination_number": 3.94, "oxygen_bond_angstrom": 1.726, "share_of_its_oxygens_on_Si": 0.24, "share_of_its_oxygens_on_Hf": 0.56}}, "Si_O_Si_bridges": 43, "oxygens_on_one_Si": 10, "O_O_bonds": 0}, "structure_from_the_learned_potentials": {"cell_angstrom": [10.5, 10.5, 30.0], "elements": "O O O O O O Si O O O O O Si Si O O Si O O Si O O Si Si O O O Si O Si Si O O O O O Si O O O Si O O Si Si Si O Si Si Si Si Si O O Si Si O O O O O Si O O Si O O O O O O O Hf O Hf Hf O Hf Hf Hf O Hf O O O O O O O Hf Hf O Hf Hf O O O O Hf O O O Hf O O O O Hf O O O O O Hf O O O Hf Hf Hf O Hf O O O Hf Hf O O O O O O O O O O Hf Hf O O O Hf O O O O O Sn O O V O O O O V O V O Sn O O V O O O O V O V", "tags": "110111010000111101000011111101010110011010100010111110011111100110000001211121212222122121212111212211212112111221112111122221221122122221211122111111111111111111111111111", "positions_angstrom": [[9.036, 2.302, 11.908], [2.588, 8.421, 11.673], [5.738, 10.232, 6.417], [4.948, 6.009, 13.547], [3.325, 2.905, 16.37], [4.057, 10.488, 10.872], [6.43, 6.566, 7.645], [2.373, 5.67, 12.997], [1.25, 0.537, 7.53], [0.655, 1.933, 5.409], [3.642, 8.702, 6.855], [6.142, 5.999, 9.167], [5.493, 2.817, 13.11], [5.016, 6.734, 10.173], [10.057, 1.307, 9.181], [5.244, 8.024, 11.172], [0.728, 7.141, 8.046], [2.261, 1.759, 9.594], [9.621, 7.134, 5.499], [8.644, 1.46, 8.384], [10.139, 5.967, 7.803], [3.02, 0.403, 5.737], [3.88, 5.248, 12.568], [8.946, 9.307, 11.88], [4.384, 7.685, 16.641], [8.035, 0.016, 11.257], [0.737, 2.526, 15.644], [5.999, 7.28, 16.737], [0.461, 9.756, 5.304], [6.345, 5.516, 14.227], [0.999, 1.764, 8.566], [4.261, 5.615, 11.038], [2.16, 6.698, 7.394], [0.914, 7.399, 9.667], [6.426, 2.18, 11.925], [4.944, 6.432, 6.93], [1.363, 0.512, 5.913], [7.726, 2.144, 9.587], [8.334, 7.829, 11.526], [7.773, 0.113, 8.158], [3.111, 0.357, 9.602], [8.379, 9.39, 5.987], [4.811, 1.595, 13.906], [7.14, 9.61, 7.044], [4.124, 10.233, 6.794], [3.674, 7.267, 7.566], [4.568, 9.482, 13.23], [10.28, 2.947, 6.394], [0.838, 5.656, 13.562], [8.726, 6.476, 12.335], [1.324, 8.663, 10.623], [7.757, 1.634, 11.147], [6.37, 3.873, 14.05], [0.056, 8.493, 7.45], [9.87, 8.713, 5.998], [4.105, 9.082, 11.724], [0.004, 9.292, 11.368], [8.723, 5.14, 11.397], [4.196, 3.661, 12.622], [6.295, 5.992, 15.792], [3.32, 9.302, 18.512], [9.252, 5.818, 6.447], [8.962, 2.128, 6.932], [7.652, 6.194, 13.538], [5.098, 0.064, 14.3], [9.746, 4.379, 5.803], [3.961, 7.389, 9.161], [6.796, 8.162, 7.708], [7.65, 5.815, 6.852], [4.055, 0.388, 8.288], [0.745, 3.134, 7.71], [1.958, 9.723, 9.584], [5.313, 6.599, 23.166], [8.817, 4.043, 20.978], [3.502, 8.229, 20.577], [0.251, 6.877, 16.846], [5.312, 2.715, 24.639], [6.708, 8.442, 20.261], [3.562, 4.011, 24.269], [1.878, 0.471, 19.106], [1.813, 2.715, 24.641], [7.064, 9.262, 24.267], [0.063, 0.232, 22.881], [7.062, 2.761, 22.685], [9.165, 2.197, 18.06], [5.315, 7.967, 24.637], [5.312, 10.407, 24.691], [8.611, 9.244, 20.444], [3.561, 2.76, 22.684], [0.083, 3.463, 17.24], [3.563, 9.261, 24.267], [0.009, 10.161, 19.066], [7.06, 4.011, 24.269], [0.101, 2.974, 20.606], [8.821, 4.197, 16.549], [1.872, 1.551, 20.981], [3.563, 0.233, 22.877], [0.709, 7.382, 18.851], [8.811, 6.597, 23.167], [0.066, 8.011, 22.68], [9.041, 6.354, 18.176], [8.991, 1.495, 20.918], [0.063, 9.259, 24.268], [1.884, 9.466, 20.623], [3.564, 5.484, 22.88], [8.951, 6.757, 20.852], [3.512, 4.167, 18.875], [1.812, 6.597, 23.165], [1.002, 2.321, 18.763], [1.256, 5.184, 17.446], [5.588, 4.184, 17.616], [8.813, 7.966, 24.638], [8.812, 10.408, 24.696], [6.931, 3.139, 20.728], [5.196, 4.223, 20.794], [1.735, 6.898, 21.068], [0.064, 2.759, 22.687], [8.594, 0.485, 19.165], [0.095, 8.454, 20.451], [3.596, 2.846, 20.617], [0.689, 5.986, 15.112], [5.314, 1.348, 23.166], [3.564, 8.01, 22.682], [1.812, 5.157, 24.692], [5.312, 5.157, 24.694], [5.16, 5.512, 19.258], [1.812, 1.347, 23.168], [8.814, 2.716, 24.642], [7.01, 2.039, 19.123], [5.289, 1.766, 21.142], [8.809, 5.157, 24.695], [7.061, 5.483, 22.879], [1.821, 8.215, 16.428], [7.066, 8.012, 22.681], [1.812, 7.965, 24.636], [7.065, 0.235, 22.879], [1.814, 10.406, 24.694], [1.839, 5.568, 19.414], [0.062, 4.011, 24.271], [7.237, 4.796, 19.31], [5.441, 6.851, 20.914], [10.379, 4.605, 19.32], [8.815, 1.348, 23.17], [0.06, 5.483, 22.881], [5.098, 9.394, 20.679], [8.786, 9.391, 13.509], [2.308, 0.734, 14.224], [10.46, 10.398, 15.118], [7.396, 3.183, 17.45], [6.21, 7.124, 18.374], [0.404, 3.767, 10.48], [4.305, 2.822, 17.592], [8.425, 0.098, 16.687], [2.084, 0.26, 16.956], [6.661, 0.064, 14.72], [3.513, 6.712, 19.187], [8.956, 9.614, 15.259], [3.713, 1.654, 18.838], [1.359, 0.925, 15.476], [0.24, 4.171, 13.185], [6.398, 10.396, 16.767], [9.447, 8.142, 15.881], [1.859, 4.128, 20.859], [3.234, 9.007, 16.833], [10.291, 6.675, 12.801], [6.86, 9.891, 18.701], [6.833, 8.511, 16.205], [5.862, 1.874, 16.844], [8.838, 5.519, 19.644], [4.431, 10.155, 15.834], [9.886, 3.818, 11.689]]}, "structure_after_r2SCAN": {"cell_angstrom": [10.5, 10.5, 30.0], "elements": "O O O O O O Si O O O O O Si Si O O Si O O Si O O Si Si O O O Si O Si Si O O O O O Si O O O Si O O Si Si Si O Si Si Si Si Si O O Si Si O O O O O Si O O Si O O O O O O O Hf O Hf Hf O Hf Hf Hf O Hf O O O O O O O Hf Hf O Hf Hf O O O O Hf O O O Hf O O O O Hf O O O O O Hf O O O Hf Hf Hf O Hf O O O Hf Hf O O O O O O O O O O Hf Hf O O O Hf O O O O O Sn O O V O O O O V O V O Sn O O V O O O O V O V", "tags": "110111010000111101000011111101010110011010100010111110011111100110000001211121212222122121212111212211212112111221112111122221221122122221211122111111111111111111111111111", "positions_angstrom": [[9.157, 2.216, 11.871], [2.715, 8.364, 11.654], [5.738, 10.232, 6.417], [5.252, 5.859, 13.522], [3.843, 2.623, 16.243], [4.096, 10.48, 10.871], [6.43, 6.566, 7.645], [2.636, 5.567, 13.017], [1.25, 0.537, 7.53], [0.655, 1.933, 5.409], [3.642, 8.702, 6.855], [6.142, 5.999, 9.167], [5.701, 2.673, 13.091], [5.039, 6.726, 10.15], [10.061, 1.263, 9.158], [5.348, 8.019, 11.098], [0.728, 7.141, 8.046], [2.258, 1.704, 9.602], [9.621, 7.134, 5.499], [8.644, 1.46, 8.384], [10.139, 5.967, 7.803], [3.02, 0.403, 5.737], [4.127, 5.139, 12.573], [9.132, 9.199, 11.837], [4.944, 7.428, 16.536], [8.195, -0.099, 11.261], [1.274, 2.224, 15.484], [6.554, 7.033, 16.607], [0.461, 9.756, 5.304], [6.676, 5.33, 14.112], [0.999, 1.764, 8.566], [4.384, 5.575, 11.045], [2.16, 6.698, 7.394], [0.951, 7.353, 9.669], [6.545, 1.977, 11.897], [4.944, 6.432, 6.93], [1.363, 0.512, 5.913], [7.767, 2.114, 9.613], [8.574, 7.718, 11.431], [7.773, 0.113, 8.158], [3.136, 0.329, 9.602], [8.379, 9.39, 5.987], [5.084, 1.478, 13.963], [7.14, 9.61, 7.044], [4.124, 10.233, 6.794], [3.674, 7.267, 7.566], [4.792, 9.393, 13.16], [10.28, 2.947, 6.394], [1.078, 5.481, 13.461], [9.012, 6.365, 12.214], [1.454, 8.596, 10.602], [7.889, 1.512, 11.132], [6.673, 3.703, 13.935], [0.056, 8.493, 7.45], [9.87, 8.713, 5.998], [4.218, 9.061, 11.684], [0.183, 9.274, 11.368], [9.027, 5.062, 11.237], [4.422, 3.546, 12.611], [6.778, 5.732, 15.684], [3.832, 8.978, 18.381], [9.252, 5.818, 6.447], [8.962, 2.128, 6.932], [7.942, 6.029, 13.39], [5.402, -0.076, 14.23], [9.746, 4.379, 5.803], [3.961, 7.389, 9.161], [6.796, 8.162, 7.708], [7.65, 5.815, 6.852], [4.055, 0.388, 8.288], [0.745, 3.134, 7.71], [2.052, 9.639, 9.535], [5.92, 6.202, 22.985], [9.414, 3.683, 20.811], [4.078, 7.889, 20.412], [0.765, 6.577, 16.762], [5.92, 2.318, 24.458], [7.301, 8.067, 20.084], [4.17, 3.614, 24.088], [2.435, 0.117, 18.937], [2.42, 2.318, 24.461], [7.672, 8.865, 24.086], [0.67, -0.165, 22.7], [7.67, 2.364, 22.504], [9.776, 1.94, 18.067], [5.923, 7.57, 24.456], [5.92, 10.01, 24.51], [9.194, 8.89, 20.286], [4.168, 2.363, 22.504], [0.664, 3.165, 17.101], [4.17, 8.864, 24.086], [0.574, 9.824, 18.898], [7.668, 3.614, 24.088], [0.69, 2.592, 20.412], [9.368, 3.755, 16.348], [2.459, 1.185, 20.796], [4.17, -0.164, 22.697], [1.291, 7.058, 18.732], [9.418, 6.2, 22.986], [0.674, 7.615, 22.5], [9.628, 5.966, 18.026], [9.554, 1.121, 20.765], [0.671, 8.862, 24.087], [2.457, 9.118, 20.486], [4.172, 5.087, 22.699], [9.528, 6.392, 20.687], [4.102, 3.829, 18.704], [2.42, 6.2, 22.984], [1.63, 1.99, 18.567], [1.832, 4.89, 17.288], [6.177, 3.857, 17.462], [9.421, 7.569, 24.457], [9.42, 10.011, 24.515], [7.51, 2.753, 20.558], [5.784, 3.851, 20.61], [2.347, 6.533, 20.903], [0.671, 2.362, 22.506], [9.16, 0.127, 19.009], [0.678, 8.114, 20.32], [4.19, 2.478, 20.444], [0.898, 5.641, 15.029], [5.922, 0.951, 22.986], [4.172, 7.613, 22.502], [2.42, 4.76, 24.512], [5.92, 4.76, 24.513], [5.759, 5.169, 19.09], [2.42, 0.95, 22.988], [9.422, 2.32, 24.461], [7.554, 1.651, 18.94], [5.887, 1.393, 20.959], [9.417, 4.76, 24.514], [7.669, 5.086, 22.699], [2.361, 7.864, 16.246], [7.674, 7.615, 22.501], [2.42, 7.569, 24.455], [7.673, -0.162, 22.698], [2.421, 10.01, 24.514], [2.44, 5.226, 19.258], [0.669, 3.614, 24.09], [7.83, 4.426, 19.16], [6.066, 6.472, 20.744], [10.988, 4.254, 19.173], [9.422, 0.952, 22.989], [0.668, 5.086, 22.7], [5.698, 9.018, 20.506], [9.068, 9.157, 13.479], [2.781, 0.434, 14.049], [10.946, 10.132, 14.901], [7.963, 2.822, 17.316], [6.819, 6.804, 18.218], [0.549, 3.536, 10.306], [4.856, 2.513, 17.439], [8.914, -0.064, 16.503], [2.55, -0.088, 16.785], [6.972, -0.134, 14.562], [4.116, 6.372, 19.023], [9.468, 9.354, 15.171], [4.299, 1.306, 18.645], [1.856, 0.622, 15.315], [0.507, 4.024, 12.978], [6.891, 10.119, 16.598], [9.987, 7.94, 15.871], [2.454, 3.757, 20.681], [3.74, 8.695, 16.695], [10.559, 6.557, 12.74], [7.45, 9.525, 18.506], [7.377, 8.26, 16.027], [6.4, 1.587, 16.67], [9.427, 5.129, 19.51], [4.857, 9.903, 15.771], [10.077, 3.667, 11.546]]}, "run_times": ["melt and quench of 2 cells with the learned potential PET-MAD, 64 runs (171 atoms): 2,137 to 6,844 s each on 4 vCPUs (AMD EPYC, Intel Xeon).", "r²SCAN relaxation, 128 runs (171 atoms): 112 to 1,856 s each on 16 vCPUs (AMD EPYC, Intel Xeon).", "HSE06 single point, 4 runs (171 atoms): 634 to 1,281 s each on 16 vCPUs (AMD EPYC, Intel Xeon)."]}